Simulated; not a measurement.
{"formula": "Ca8RuAg2", "space_group": "Cm", "property": "electric field gradients and quadrupole couplings", "method": {"name": "r²SCAN", "program": "dft", "known_error": "In our tests on 74 crystals, 83 quadrupole couplings of various elements lay typically 10% from the measured ones, and within 25% four times in five, though small ones can be far off."}, "notes": ["The gradients are for atoms at rest. Vzz is the tensor's principal value of largest size. A coupling is the size of eQVzz/h, for the isotope's tabulated quadrupole moment Q (Stone, IAEA, INDC(NDS)-0833, 2021). A site's number counts its element's sites in the structure's order."], "caution": "Some of these results are doubtful; see the notes after them.", "values": {"sites": {"Ca1": {"Vzz_1e21_V_per_m2": -1.03, "asymmetry": 0.06, "Vzz_axis": "along a (towards a neighbouring Ru)", "isotope": "43Ca", "quadrupole_coupling_size_MHz": 1.02, "highest_NQR_line_MHz": 0.218}, "Ca2": {"Vzz_1e21_V_per_m2": 1.9, "asymmetry": 0.94, "Vzz_axis": "at 79° to its shortest bond (to Ru)", "isotope": "43Ca", "quadrupole_coupling_size_MHz": 1.87, "highest_NQR_line_MHz": 0.363}, "Ca3": {"Vzz_1e21_V_per_m2": -2.48, "asymmetry": 0.07, "Vzz_axis": "at 17° to its shortest bond (to Ru)", "isotope": "43Ca", "quadrupole_coupling_size_MHz": 2.45, "highest_NQR_line_MHz": 0.524}, "Ca4": {"Vzz_1e21_V_per_m2": 1.14, "asymmetry": 0.68, "Vzz_axis": "at 76° to its shortest bond (to Ru)", "isotope": "43Ca", "quadrupole_coupling_size_MHz": 1.13, "highest_NQR_line_MHz": 0.23}, "Ca5": {"Vzz_1e21_V_per_m2": -2.94, "asymmetry": 0.75, "Vzz_axis": "towards a neighbouring Ru", "isotope": "43Ca", "quadrupole_coupling_size_MHz": 2.9, "highest_NQR_line_MHz": 0.584}, "Ru": {"Vzz_1e21_V_per_m2": -2.54, "asymmetry": 0.36, "isotope": "101Ru", "quadrupole_coupling_size_MHz": 28.2, "highest_NQR_line_MHz": 8.26}, "Ag": {"Vzz_1e21_V_per_m2": -5.68, "asymmetry": 0.91}}}, "structure": {"cell": {"a": 8.705, "b": 13.737, "c": 6.642, "beta": 115.59}, "sites": [["Ca", "2a", 0, 0, 0], ["Ca", "2a", 0.3334, 0, 0.6319], ["Ca", "4b", 0.1495, 0.3149, 0.7896], ["Ca", "4b", 0.3846, 0.3763, 0.3997], ["Ca", "4b", 0.4494, 0.1286, 0.1584], ["Ru", "2a", 0.6637, 0, 0.03], ["Ag", "4b", 0.1997, 0.1884, 0.355]], "relaxed_in": "r²SCAN", "starting_structure": "a calculated one from the Alexandria database"}, "ground_state": {"method": "r²SCAN", "program": "dft", "energy_above_hull_meV_per_atom": 92, "magnetic_order": "none"}, "notes_on_the_results": {"notes": ["At Ru and Ag, a coarser mesh of k-points may change the gradient by up to a quarter, or by 0.04 × 10²¹ V/m² where it is small.", "Where the asymmetry is near 1, Vzz's sign and axis say little."]}, "run_times": {"this_property": ["r²SCAN single point with electric field gradients, 2 runs (11 atoms): 19 s (240 k-points) and 37 s (528 k-points) on 16 vCPUs (AMD EPYC)."]}}